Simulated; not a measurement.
{"formula": "LaBiTe", "space_group": "Pnma", "property": "orbital make-up of the electronic states", "method": {"name": "r²SCAN+rVV10, with Löwdin's projections of the states", "program": "our DFT code", "known_error": "In our tests on 61 crystals, our DFT code and VASP agreed within 0.05 eV on a centre and 1 point on a share nine times in ten, but another choice of orbitals often changes a share by 10 to 60% of itself, and typically moves a centre by 0.1 eV, or by 0.3 for an early metal's d and 0.7 for a metal's p."}, "notes": ["Our DFT code projects the states on free atoms' orbitals, made orthogonal by Löwdin's method, and our own script averages over energy, so counts and shares are approximate.", "A shell's centre is the mean energy of the middle 80% of its filled states, over all its element's atoms, and its marks are the means around their 10% and 90% points. Its count includes its share of the bonds, so a formally empty shell has one too.", "Energies are from the valence-band top, and states are counted down to −12 eV, or −17 for La 5d, Bi 6s, Bi 6p, Te 5s and Te 5p. A shell may have gaps between its marks, so its centre is a mean and needn't be a level. Weight in a distant band can pull a mark far out, and the centre too.", "The shares of the highest filled and the lowest empty state are means over any states that are degenerate with them. Those within 0.3 eV can differ, since a flatter band nearby can outweigh that state.", "The rest of the states lies in shells that aren't named, such as most elements' outer s, or in no orbital, as between the atoms. Most metals' empty p shells aren't projected on, so their neighbours' counts and shares take in part of that weight.", "The d shell of La is wide enough to take in part of the neighbours' states, so its weight in the filled states can be too high.", "The f shell of La is empty in the free atom, so its count is mixed in from other states, and its weight in the filled states depends much on the projection.", "r²SCAN puts the empty f levels of La too low, so their share of the lowest empty states can be too high.", "These states are calculated without spin–orbit coupling, which would split Bi 6p and Te 5p, and could mix or swap the make-up of the band edges.", "The remaining notes are on the crystal's structure and ground state.", "The ground state's two gaps alone don't show whether spin–orbit coupling has inverted the bands.", "Without spin–orbit coupling, the gap in r²SCAN+rVV10 of a compound of Pb, Bi or Po can be far wider than the real one, as it is in PbTe and Bi₂Te₃.", "With spin–orbit coupling a gap in r²SCAN+rVV10 is usually too narrow, unless the bands are inverted, so it needn't be nearer the real one than the gap without."], "caution": "The crystal's structure or ground state is in some doubt; see the notes after the results.", "values": {"filled_shells": {"La 5d": {"electrons_per_atom": 2.0, "centre_eV": null, "lower_mark_eV": null, "upper_mark_eV": -1.0}, "La 4f": {"electrons_per_atom": 0.2, "centre_eV": -1.69, "lower_mark_eV": -4.5, "upper_mark_eV": -0.7}, "Bi 6s": {"electrons_per_atom": 1.7, "centre_eV": -10.62, "lower_mark_eV": -12.2, "upper_mark_eV": -7.2}, "Bi 6p": {"electrons_per_atom": 3.2, "centre_eV": -2.33, "lower_mark_eV": -5.4, "upper_mark_eV": -0.9}, "Te 5s": {"electrons_per_atom": 1.7, "centre_eV": -10.98, "lower_mark_eV": -11.3, "upper_mark_eV": -10.2}, "Te 5p": {"electrons_per_atom": 4.5, "centre_eV": -2.59, "lower_mark_eV": -3.9, "upper_mark_eV": -1.2}}, "shares_within_0.3_eV_of_the_valence_band_top_percent": {"Bi 6p": 43, "Te 5p": 33, "La 5d": 8, "La 4f": 6, "Bi 6s": 4, "Te 5s": 2, "the rest": 4}, "shares_within_0.3_eV_of_the_conduction_band_bottom_percent": {"La 5d": 78, "La 4f": 7, "Bi 6p": 5, "Te 5p": 2, "Bi 6s": 1, "Te 5s": 1, "the rest": 5}, "shares_of_the_highest_filled_state_percent": {"Bi 6p": 40, "Te 5p": 40, "La 4f": 8, "Bi 6s": 4, "La 5d": 3, "Te 5s": 1, "the rest": 4}, "shares_of_the_lowest_empty_state_percent": {"La 5d": 86, "La 4f": 3, "Bi 6p": 2, "Bi 6s": 2, "Te 5p": 1, "the rest": 6}}, "structure": {"cell": {"a": 8.122, "b": 4.439, "c": 10.893}, "sites": [["La", "4c", 0.2124, 0.25, 0.1555], ["Bi", "4c", 0.1119, 0.25, 0.4554], ["Te", "4c", 0.0871, 0.25, 0.8405]], "relaxed_in": "r²SCAN+rVV10", "starting_structure": "a guess, made by putting other elements into a known structure and scaling its cell"}, "ground_state": {"method": "r²SCAN+rVV10", "program": "our DFT code", "energy_above_hull_meV_per_atom": 45, "magnetic_order": "none"}, "notes_on_the_results": {"notes": ["Part of La 5d lies far down, among the s bands, which pull its lower mark down to −8.9 eV, and can pull its centre too, which comes out at −2.71 eV, so neither is given as a value.", "The remaining notes are on the crystal's structure and ground state.", "The crystal lies 45 meV per atom above another structure of this formula, one built by analogy with a form of LaSbTe, in space group P4/nmm."]}, "run_times": {"this_property": ["Our DFT code, r²SCAN+rVV10 single point with density of states (12 atoms, 84 k-points, 455-point k-mesh for the density of states): 71 s on 16 vCPUs (Intel Xeon)."]}}